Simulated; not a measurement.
{"material": "amorphous Sc₀.₉Nd₀.₁O₁.₅ on GaN", "family": "amorphous insulators on GaN and silicon carbide", "design": {"channel": "GaN", "host": "Sc", "guest": "Nd", "share": 0.1, "nitrogen": 0}, "what": "one periodic stack of amorphous Sc₀.₉Nd₀.₁O₁.₅ and GaN(0001), with two interfaces", "formula": "Ga120Nd4Sc40H18N120O75", "method": "Quenched from the melt with the learned potential PET-MAD, and partly relaxed in r²SCAN (our DFT code) with the channel's inner planes held. The barriers use this stack's line-up, HSE06 edges for the channel, and dielectric-dependent PBE0 edges for the vibrating glass. The channel is two mirrored halves, whose backs are capped with hydrogen and face each other across a gap.", "check_against_measurements": {"summary": "Barriers for holes were compared with 18 photoemission values from three groups, mostly of simple oxides on GaN. A change of insulator within one group's values was 0.63 eV off, against 1.03 eV for predicting no change, but among the metal oxides alone it was hardly better than predicting no change. Barriers for electrons failed the same check (1.6 eV off, no better than no change), and oxynitrides, the interface's own dipole and the other properties are unchecked.", "properties": {"barrier for holes": {"bar": "missed, with an error in a change of 0.63 eV, where 0.5 was allowed and predicting no change gives 1.03", "least_change_taken_as_resolved": "0.65 eV"}}, "failed": {"barrier for electrons": "an error in a change of 1.63 eV, against a bar of 0.50 and 1.60 for predicting no change"}}, "known_limit": "Against 12 measured cases on GaN and SiC, ten of this method's conduction edges were within about 0.8 eV, as often high as low. MgO's was about 3 eV too low, and that of an oxide of Al and Ti 1.5 eV too high. So a change in the barrier for electrons between insulators was no better than predicting none. Where our DFT code holds a lanthanide's 4f shell in the core, it uses pslibrary's PAW files with an added f projector. That projector was set by agreement with VASP, so a repeat in VASP isn't wholly independent.", "caveats": ["The learned potential treated Nd as La. DFT has Nd with its 4f shell in the core, so the edges leave out any 4f levels.", "By our own rule, a cell is partly crystallised if its cations' strongest Bragg peak is over half a perfect crystal's. Glassy ones have 0.15 to 0.4 of it, and some lie between.", "The hybrid's gaps of these glasses can miss those of real films by about 2 eV either way. Silica's is 9.9 eV against a measured 8.9 (Afanas'ev and Stesmans, 2000), and MgO's barriers on GaN are 2.3 eV for holes and 0.1 for electrons, against a measured 1.2 and 2.8 (Supardan and colleagues, 2019)."], "quench_ps": 13.8, "partly_crystallised": false, "strongest_bragg_peak_of_the_cations": 0.283, "barriers_ev": {"electrons": 1.915, "holes": 0.763}, "r2scan_gap_at_one_k_point_ev": 1.802, "largest_force_left_ev_angstrom": 0.121, "structure_from_learned_potential": {"lattice_angstrom": [[9.567, 5.524, 0.0], [-9.567, 5.524, 0.0], [0.0, 0.0, 47.06]], "sites_fractional": [["Ga", 0.001, 0.5001, 0.5965], ["Ga", 0.1707, 0.8392, 0.5969], ["Ga", 0.0049, 0.0048, 0.5953], ["Ga", 0.1683, 0.3334, 0.5965], ["Ga", 0.3376, 0.667, 0.5976], ["Ga", 0.3352, 0.1702, 0.5965], ["Ga", 0.5046, 0.5024, 0.5965], ["Ga", 0.6705, 0.8381, 0.5979], ["Ga", 0.5017, 0.0016, 0.5952], ["Ga", 0.6674, 0.3337, 0.5959], ["Ga", 0.8357, 0.6677, 0.5978], ["Ga", 0.8322, 0.1662, 0.5955], ["N", 0.1695, 0.6686, 0.5842], ["N", 0.3349, 0.0029, 0.5823], ["N", 0.1702, 0.1702, 0.5818], ["N", 0.3364, 0.5012, 0.5832], ["N", 0.5015, 0.8326, 0.5832], ["N", 0.5024, 0.3359, 0.5827], ["N", 0.6701, 0.6707, 0.5837], ["N", 0.8359, 0.0019, 0.5824], ["N", 0.6668, 0.1686, 0.5816], ["N", 0.8359, 0.5024, 0.5829], ["N", 0.0017, 0.8337, 0.5835], ["N", 0.002, 0.3343, 0.5832], ["Ga", 0.1673, 0.6671, 0.5417], ["Ga", 0.3334, 0.0004, 0.541], ["Ga", 0.1673, 0.1673, 0.5408], ["Ga", 0.3338, 0.5002, 0.5414], ["Ga", 0.5003, 0.8328, 0.5414], ["Ga", 0.5002, 0.3335, 0.5412], ["Ga", 0.6674, 0.6676, 0.5417], ["Ga", 0.8333, 0.9999, 0.5411], ["Ga", 0.6666, 0.1671, 0.5406], ["Ga", 0.8337, 0.5006, 0.5413], ["Ga", 0.0001, 0.8329, 0.5415], ["Ga", 0.0004, 0.3334, 0.5413], ["N", 0.0, 0.5, 0.5274], ["N", 0.1667, 0.8333, 0.5274], ["N", 0.0, 0.0, 0.5274], ["N", 0.1667, 0.3333, 0.5274], ["N", 0.3333, 0.6667, 0.5274], ["N", 0.3333, 0.1667, 0.5274], ["N", 0.5, 0.5, 0.5274], ["N", 0.6667, 0.8333, 0.5274], ["N", 0.5, 0.0, 0.5274], ["N", 0.6667, 0.3333, 0.5274], ["N", 0.8333, 0.6667, 0.5274], ["N", 0.8333, 0.1667, 0.5274], ["Ga", 0.0, 0.5, 0.4858], ["Ga", 0.1667, 0.8333, 0.4858], ["Ga", 0.0, 0.0, 0.4858], ["Ga", 0.1667, 0.3333, 0.4858], ["Ga", 0.3333, 0.6667, 0.4858], ["Ga", 0.3333, 0.1667, 0.4858], ["Ga", 0.5, 0.5, 0.4858], ["Ga", 0.6667, 0.8333, 0.4858], ["Ga", 0.5, 0.0, 0.4858], ["Ga", 0.6667, 0.3333, 0.4858], ["Ga", 0.8333, 0.6667, 0.4858], ["Ga", 0.8333, 0.1667, 0.4858], ["N", 0.1667, 0.6667, 0.4722], ["N", 0.3333, 1.0, 0.4722], ["N", 0.1667, 0.1667, 0.4722], ["N", 0.3333, 0.5, 0.4722], ["N", 0.5, 0.8333, 0.4722], ["N", 0.5, 0.3333, 0.4722], ["N", 0.6667, 0.6667, 0.4722], ["N", 0.8333, 1.0, 0.4722], ["N", 0.6667, 0.1667, 0.4722], ["N", 0.8333, 0.5, 0.4722], ["N", 0.0, 0.8333, 0.4722], ["N", 1.0, 0.3333, 0.4722], ["Ga", 0.1667, 0.6667, 0.4306], ["Ga", 0.3333, 1.0, 0.4306], ["Ga", 0.1667, 0.1667, 0.4306], ["Ga", 0.3333, 0.5, 0.4306], ["Ga", 0.5, 0.8333, 0.4306], ["Ga", 0.5, 0.3333, 0.4306], ["Ga", 0.6667, 0.6667, 0.4306], ["Ga", 0.8333, 1.0, 0.4306], ["Ga", 0.6667, 0.1667, 0.4306], ["Ga", 0.8333, 0.5, 0.4306], ["Ga", 0.0, 0.8333, 0.4306], ["Ga", 1.0, 0.3333, 0.4306], ["N", 0.0, 0.5, 0.417], ["N", 0.1667, 0.8333, 0.417], ["N", 0.0, 0.0, 0.417], ["N", 0.1667, 0.3333, 0.417], ["N", 0.3333, 0.6667, 0.417], ["N", 0.3333, 0.1667, 0.417], ["N", 0.5, 0.5, 0.417], ["N", 0.6667, 0.8333, 0.417], ["N", 0.5, 0.0, 0.417], ["N", 0.6667, 0.3333, 0.417], ["N", 0.8333, 0.6667, 0.417], ["N", 0.8333, 0.1667, 0.417], ["Ga", 0.0, 0.5, 0.3755], ["Ga", 0.1667, 0.8333, 0.3755], ["Ga", 0.0, 0.0, 0.3755], ["Ga", 0.1667, 0.3333, 0.3755], ["Ga", 0.3333, 0.6667, 0.3755], ["Ga", 0.3333, 0.1667, 0.3755], ["Ga", 0.5, 0.5, 0.3755], ["Ga", 0.6667, 0.8333, 0.3755], ["Ga", 0.5, 0.0, 0.3755], ["Ga", 0.6667, 0.3333, 0.3755], ["Ga", 0.8333, 0.6667, 0.3755], ["Ga", 0.8333, 0.1667, 0.3755], ["N", 0.1667, 0.6667, 0.3619], ["N", 0.3333, 1.0, 0.3619], ["N", 0.1667, 0.1667, 0.3619], ["N", 0.3333, 0.5, 0.3619], ["N", 0.5, 0.8333, 0.3619], ["N", 0.5, 0.3333, 0.3619], ["N", 0.6667, 0.6667, 0.3619], ["N", 0.8333, 1.0, 0.3619], ["N", 0.6667, 0.1667, 0.3619], ["N", 0.8333, 0.5, 0.3619], ["N", 0.0, 0.8333, 0.3619], ["N", 1.0, 0.3333, 0.3619], ["H", 0.3333, 1.0, 0.3402], ["H", 0.1667, 0.1667, 0.3402], ["H", 0.3333, 0.5, 0.3402], ["H", 0.5, 0.8333, 0.3402], ["H", 0.6667, 0.6667, 0.3402], ["H", 0.6667, 0.1667, 0.3402], ["H", 0.8333, 0.5, 0.3402], ["H", 0.0, 0.8333, 0.3402], ["H", 1.0, 0.3333, 0.3402], ["Ga", 0.9943, 0.4962, 0.001], ["Ga", 0.1596, 0.8331, 0.0005], ["Ga", 0.9934, 0.0, 0.9997], ["Ga", 0.1622, 0.3318, 0.0015], ["Ga", 0.3305, 0.665, 0.002], ["Ga", 0.3307, 0.1644, 0.9983], ["Ga", 0.4958, 0.4989, 0.9998], ["Ga", 0.6609, 0.8321, 0.9995], ["Ga", 0.4896, 0.9934, 0.9988], ["Ga", 0.6623, 0.3315, 0.0075], ["Ga", 0.8293, 0.6688, 0.9979], ["Ga", 0.8288, 0.1644, 0.0011], ["N", 0.1614, 0.6658, 0.0136], ["N", 0.3273, 0.9982, 0.0137], ["N", 0.1647, 0.1646, 0.0129], ["N", 0.3308, 0.4981, 0.0144], ["N", 0.4964, 0.8327, 0.0142], ["N", 0.4952, 0.3321, 0.0137], ["N", 0.6625, 0.6654, 0.013], ["N", 0.8268, 0.9975, 0.0142], ["N", 0.6584, 0.1617, 0.0133], ["N", 0.8288, 0.5013, 0.0134], ["N", 0.9937, 0.8324, 0.0136], ["N", 0.9945, 0.3311, 0.0149], ["Ga", 0.1665, 0.6672, 0.0553], ["Ga", 0.3327, 0.9998, 0.0549], ["Ga", 0.1664, 0.1658, 0.0548], ["Ga", 0.3333, 0.4999, 0.0556], ["Ga", 0.5003, 0.8335, 0.0553], ["Ga", 0.4972, 0.3331, 0.0559], ["Ga", 0.6666, 0.6669, 0.0546], ["Ga", 0.8326, 0.999, 0.0553], ["Ga", 0.6655, 0.1639, 0.0558], ["Ga", 0.8347, 0.5025, 0.0558], ["Ga", 0.9992, 0.8334, 0.0549], ["Ga", 0.9997, 0.3331, 0.0558], ["N", 0.0, 0.5, 0.0688], ["N", 0.1667, 0.8333, 0.0688], ["N", 0.0, 0.0, 0.0688], ["N", 0.1667, 0.3333, 0.0688], ["N", 0.3333, 0.6667, 0.0688], ["N", 0.3333, 0.1667, 0.0688], ["N", 0.5, 0.5, 0.0688], ["N", 0.6667, 0.8333, 0.0688], ["N", 0.5, 0.0, 0.0688], ["N", 0.6667, 0.3333, 0.0688], ["N", 0.8333, 0.6667, 0.0688], ["N", 0.8333, 0.1667, 0.0688], ["Ga", 0.0, 0.5, 0.1104], ["Ga", 0.1667, 0.8333, 0.1104], ["Ga", 0.0, 0.0, 0.1104], ["Ga", 0.1667, 0.3333, 0.1104], ["Ga", 0.3333, 0.6667, 0.1104], ["Ga", 0.3333, 0.1667, 0.1104], ["Ga", 0.5, 0.5, 0.1104], ["Ga", 0.6667, 0.8333, 0.1104], ["Ga", 0.5, 0.0, 0.1104], ["Ga", 0.6667, 0.3333, 0.1104], ["Ga", 0.8333, 0.6667, 0.1104], ["Ga", 0.8333, 0.1667, 0.1104], ["N", 0.1667, 0.6667, 0.124], ["N", 0.3333, 1.0, 0.124], ["N", 0.1667, 0.1667, 0.124], ["N", 0.3333, 0.5, 0.124], ["N", 0.5, 0.8333, 0.124], ["N", 0.5, 0.3333, 0.124], ["N", 0.6667, 0.6667, 0.124], ["N", 0.8333, 1.0, 0.124], ["N", 0.6667, 0.1667, 0.124], ["N", 0.8333, 0.5, 0.124], ["N", 0.0, 0.8333, 0.124], ["N", 1.0, 0.3333, 0.124], ["Ga", 0.1667, 0.6667, 0.1656], ["Ga", 0.3333, 1.0, 0.1656], ["Ga", 0.1667, 0.1667, 0.1656], ["Ga", 0.3333, 0.5, 0.1656], ["Ga", 0.5, 0.8333, 0.1656], ["Ga", 0.5, 0.3333, 0.1656], ["Ga", 0.6667, 0.6667, 0.1656], ["Ga", 0.8333, 1.0, 0.1656], ["Ga", 0.6667, 0.1667, 0.1656], ["Ga", 0.8333, 0.5, 0.1656], ["Ga", 0.0, 0.8333, 0.1656], ["Ga", 1.0, 0.3333, 0.1656], ["N", 0.0, 0.5, 0.1792], ["N", 0.1667, 0.8333, 0.1792], ["N", 0.0, 0.0, 0.1792], ["N", 0.1667, 0.3333, 0.1792], ["N", 0.3333, 0.6667, 0.1792], ["N", 0.3333, 0.1667, 0.1792], ["N", 0.5, 0.5, 0.1792], ["N", 0.6667, 0.8333, 0.1792], ["N", 0.5, 0.0, 0.1792], ["N", 0.6667, 0.3333, 0.1792], ["N", 0.8333, 0.6667, 0.1792], ["N", 0.8333, 0.1667, 0.1792], ["Ga", 0.0, 0.5, 0.2208], ["Ga", 0.1667, 0.8333, 0.2208], ["Ga", 0.0, 0.0, 0.2208], ["Ga", 0.1667, 0.3333, 0.2208], ["Ga", 0.3333, 0.6667, 0.2208], ["Ga", 0.3333, 0.1667, 0.2208], ["Ga", 0.5, 0.5, 0.2208], ["Ga", 0.6667, 0.8333, 0.2208], ["Ga", 0.5, 0.0, 0.2208], ["Ga", 0.6667, 0.3333, 0.2208], ["Ga", 0.8333, 0.6667, 0.2208], ["Ga", 0.8333, 0.1667, 0.2208], ["N", 0.1667, 0.6667, 0.2344], ["N", 0.3333, 1.0, 0.2344], ["N", 0.1667, 0.1667, 0.2344], ["N", 0.3333, 0.5, 0.2344], ["N", 0.5, 0.8333, 0.2344], ["N", 0.5, 0.3333, 0.2344], ["N", 0.6667, 0.6667, 0.2344], ["N", 0.8333, 1.0, 0.2344], ["N", 0.6667, 0.1667, 0.2344], ["N", 0.8333, 0.5, 0.2344], ["N", 0.0, 0.8333, 0.2344], ["N", 1.0, 0.3333, 0.2344], ["H", 0.3333, 1.0, 0.256], ["H", 0.1667, 0.1667, 0.256], ["H", 0.3333, 0.5, 0.256], ["H", 0.5, 0.8333, 0.256], ["H", 0.6667, 0.6667, 0.256], ["H", 0.6667, 0.1667, 0.256], ["H", 0.8333, 0.5, 0.256], ["H", 0.0, 0.8333, 0.256], ["H", 1.0, 0.3333, 0.256], ["Sc", 0.8541, 0.4195, 0.8449], ["Sc", 0.9973, 0.3277, 0.941], ["O", 0.2396, 0.8904, 0.8035], ["O", 0.6859, 0.6348, 0.6957], ["O", 0.0015, 0.4984, 0.6371], ["O", 0.3248, 0.3484, 0.9114], ["Sc", 0.9996, 0.9726, 0.8287], ["O", 0.6466, 0.8316, 0.9601], ["O", 0.1474, 0.1507, 0.8586], ["O", 0.1536, 0.9656, 0.9113], ["O", 0.2489, 0.0627, 0.6871], ["O", 0.2969, 0.7924, 0.914], ["Sc", 0.4499, 0.4877, 0.8794], ["Sc", 0.1589, 0.6583, 0.944], ["Sc", 0.3915, 0.6252, 0.8283], ["O", 0.1492, 0.5015, 0.9176], ["O", 0.4407, 0.1355, 0.9053], ["O", 0.4249, 0.0796, 0.8475], ["Nd", 0.8647, 0.8683, 0.6648], ["Sc", 0.8153, 0.1326, 0.8248], ["O", 0.9902, 0.4922, 0.9621], ["Sc", 0.7298, 0.8233, 0.7832], ["O", 0.7164, 0.1728, 0.7409], ["Sc", 0.3095, 0.0781, 0.7836], ["O", 0.5482, 0.6499, 0.8518], ["O", 0.7666, 0.4614, 0.7587], ["Sc", 0.3188, 0.9911, 0.935], ["Sc", 0.5437, 0.3075, 0.8334], ["Nd", 0.0506, 0.42, 0.7794], ["O", 0.7181, 0.9297, 0.6931], ["Sc", 0.3075, 0.2036, 0.7159], ["O", 0.2324, 0.6162, 0.76], ["Sc", 0.6628, 0.4846, 0.7271], ["O", 0.1986, 0.6955, 0.6931], ["O", 0.1423, 0.8261, 0.9605], ["O", 0.4778, 0.2619, 0.7933], ["O", 0.9558, 0.1748, 0.9129], ["O", 0.3095, 0.7461, 0.8425], ["O", 0.9871, 0.5708, 0.8073], ["Sc", 0.1195, 0.7408, 0.831], ["O", 0.8262, 0.68, 0.9589], ["O", 0.8814, 0.0189, 0.8545], ["O", 0.6242, 0.6336, 0.756], ["O", 0.666, 0.314, 0.8667], ["Nd", 0.3274, 0.8257, 0.7266], ["O", 0.1917, 0.845, 0.6368], ["O", 0.7725, 0.2718, 0.806], ["O", 0.3086, 0.347, 0.6885], ["O", 0.4894, 0.489, 0.9604], ["O", 0.8638, 0.0165, 0.7981], ["Sc", 0.4382, 0.9385, 0.8175], ["Sc", 0.4835, 0.8285, 0.9347], ["O", 0.4587, 0.9629, 0.9607], ["Sc", 0.4655, 0.3118, 0.9273], ["O", 0.3244, 0.6432, 0.6379], ["O", 0.6353, 0.9794, 0.9095], ["Sc", 0.2127, 0.6185, 0.88], ["Sc", 0.5922, 0.1215, 0.876], ["Sc", 0.0187, 0.0697, 0.7646], ["O", 0.1514, 0.1138, 0.8017], ["O", 0.4873, 0.0195, 0.6902], ["Sc", 0.2447, 0.0517, 0.8731], ["Sc", 0.8227, 0.5857, 0.7933], ["O", 0.5183, 0.7611, 0.796], ["Sc", 0.6567, 0.6528, 0.935], ["O", 0.8252, 0.6636, 0.6377], ["Sc", 0.2282, 0.2978, 0.825], ["O", 0.1858, 0.333, 0.636], ["Sc", 0.4126, 0.6176, 0.7649], ["Sc", 0.8336, 0.3383, 0.655], ["O", 0.5096, 0.279, 0.7295], ["Sc", 0.8647, 0.1115, 0.715], ["Sc", 0.344, 0.4827, 0.6563], ["O", 0.4065, 0.3479, 0.8488], ["O", 0.3242, 0.6585, 0.9624], ["Sc", 0.8114, 0.011, 0.9364], ["O", 0.5013, 0.0019, 0.6342], ["O", 0.364, 0.1668, 0.9601], ["O", 0.8101, 0.8374, 0.9148], ["O", 0.8079, 0.17, 0.6341], ["O", 0.6806, 0.3518, 0.6354], ["O", 0.7873, 0.1964, 0.6862], ["Sc", 0.654, 0.0095, 0.6588], ["O", 0.6151, 0.9958, 0.8436], ["O", 0.3018, 0.4715, 0.7983], ["Sc", 0.1659, 0.1669, 0.6604], ["O", 0.8321, 0.169, 0.9625], ["O", 0.6037, 0.4944, 0.9083], ["O", 0.0344, 0.5806, 0.8644], ["O", 0.0136, 0.227, 0.7492], ["O", 0.4797, 0.6565, 0.9133], ["O", 0.8475, 0.2422, 0.8632], ["Sc", 0.6721, 0.506, 0.6582], ["Sc", 0.3191, 0.4868, 0.9378], ["O", 0.0918, 0.8846, 0.8517], ["O", 0.7238, 0.4094, 0.6909], ["O", 0.3296, 0.1638, 0.6356], ["O", 0.159, 0.3465, 0.9629], ["O", 0.8251, 0.921, 0.7451], ["O", 0.4797, 0.0343, 0.7795], ["O", 0.5108, 0.5035, 0.6368], ["O", 0.4737, 0.741, 0.7298], ["O", 0.9681, 0.993, 0.961], ["O", 0.023, 0.0187, 0.6342], ["Nd", 0.678, 0.8537, 0.8736], ["O", 0.2005, 0.0764, 0.749], ["Sc", 0.9838, 0.8598, 0.9361], ["Sc", 0.0101, 0.2142, 0.8722], ["Sc", 0.1693, 0.6691, 0.6531], ["O", 0.0066, 0.0956, 0.691], ["O", 0.2672, 0.487, 0.8617], ["Sc", 0.3518, 0.019, 0.6563], ["Sc", 0.6397, 0.2369, 0.7725], ["Sc", 0.6304, 0.2027, 0.7074], ["O", 0.6873, 0.8673, 0.6369], ["Sc", 0.6585, 0.7704, 0.7204], ["O", 0.0381, 0.2872, 0.8238], ["O", 0.8704, 0.7848, 0.8028], ["O", 0.7249, 0.4878, 0.8264]]}, "structure_after_r2scan": {"lattice_angstrom": [[9.567, 5.524, 0.0], [-9.567, 5.524, 0.0], [0.0, 0.0, 47.06]], "sites_fractional": [["Ga", 0.002, 0.4999, 0.5965], ["Ga", 0.1726, 0.8388, 0.5966], ["Ga", 0.0068, 0.0045, 0.5952], ["Ga", 0.1706, 0.3329, 0.5963], ["Ga", 0.3383, 0.6664, 0.5974], ["Ga", 0.3369, 0.1684, 0.5966], ["Ga", 0.5062, 0.5024, 0.5964], ["Ga", 0.6723, 0.8386, 0.5976], ["Ga", 0.5034, 0.002, 0.5957], ["Ga", 0.669, 0.3342, 0.5958], ["Ga", 0.8376, 0.6686, 0.5975], ["Ga", 0.8336, 0.1667, 0.5955], ["N", 0.1706, 0.668, 0.5838], ["N", 0.3369, 0.0022, 0.5821], ["N", 0.1725, 0.1699, 0.5817], ["N", 0.3382, 0.5013, 0.5831], ["N", 0.5028, 0.8329, 0.5833], ["N", 0.5034, 0.3356, 0.5827], ["N", 0.6715, 0.6709, 0.5834], ["N", 0.838, 0.0026, 0.5823], ["N", 0.6679, 0.1688, 0.5816], ["N", 0.8376, 0.5028, 0.5828], ["N", 0.0037, 0.8338, 0.5831], ["N", 0.004, 0.3346, 0.5831], ["Ga", 0.1674, 0.667, 0.5418], ["Ga", 0.3338, 0.0005, 0.5411], ["Ga", 0.1677, 0.1673, 0.5409], ["Ga", 0.3341, 0.5003, 0.5415], ["Ga", 0.5004, 0.833, 0.5416], ["Ga", 0.5002, 0.3334, 0.5413], ["Ga", 0.6675, 0.6676, 0.5417], ["Ga", 0.8337, 0.0001, 0.5412], ["Ga", 0.6665, 0.167, 0.5408], ["Ga", 0.834, 0.5007, 0.5414], ["Ga", 0.0003, 0.8329, 0.5415], ["Ga", 0.0007, 0.3335, 0.5414], ["N", 0.0, 0.5, 0.5274], ["N", 0.1667, 0.8333, 0.5274], ["N", 0.0, 0.0, 0.5274], ["N", 0.1667, 0.3333, 0.5274], ["N", 0.3333, 0.6667, 0.5274], ["N", 0.3333, 0.1667, 0.5274], ["N", 0.5, 0.5, 0.5274], ["N", 0.6667, 0.8333, 0.5274], ["N", 0.5, 0.0, 0.5274], ["N", 0.6667, 0.3333, 0.5274], ["N", 0.8333, 0.6667, 0.5274], ["N", 0.8333, 0.1667, 0.5274], ["Ga", 0.0, 0.5, 0.4858], ["Ga", 0.1667, 0.8333, 0.4858], ["Ga", 0.0, 0.0, 0.4858], ["Ga", 0.1667, 0.3333, 0.4858], ["Ga", 0.3333, 0.6667, 0.4858], ["Ga", 0.3333, 0.1667, 0.4858], ["Ga", 0.5, 0.5, 0.4858], ["Ga", 0.6667, 0.8333, 0.4858], ["Ga", 0.5, 0.0, 0.4858], ["Ga", 0.6667, 0.3333, 0.4858], ["Ga", 0.8333, 0.6667, 0.4858], ["Ga", 0.8333, 0.1667, 0.4858], ["N", 0.1667, 0.6667, 0.4722], ["N", 0.3333, 1.0, 0.4722], ["N", 0.1667, 0.1667, 0.4722], ["N", 0.3333, 0.5, 0.4722], ["N", 0.5, 0.8333, 0.4722], ["N", 0.5, 0.3333, 0.4722], ["N", 0.6667, 0.6667, 0.4722], ["N", 0.8333, 1.0, 0.4722], ["N", 0.6667, 0.1667, 0.4722], ["N", 0.8333, 0.5, 0.4722], ["N", 0.0, 0.8333, 0.4722], ["N", 1.0, 0.3333, 0.4722], ["Ga", 0.1667, 0.6667, 0.4306], ["Ga", 0.3333, 1.0, 0.4306], ["Ga", 0.1667, 0.1667, 0.4306], ["Ga", 0.3333, 0.5, 0.4306], ["Ga", 0.5, 0.8333, 0.4306], ["Ga", 0.5, 0.3333, 0.4306], ["Ga", 0.6667, 0.6667, 0.4306], ["Ga", 0.8333, 1.0, 0.4306], ["Ga", 0.6667, 0.1667, 0.4306], ["Ga", 0.8333, 0.5, 0.4306], ["Ga", 0.0, 0.8333, 0.4306], ["Ga", 1.0, 0.3333, 0.4306], ["N", 0.0, 0.5, 0.417], ["N", 0.1667, 0.8333, 0.417], ["N", 0.0, 0.0, 0.417], ["N", 0.1667, 0.3333, 0.417], ["N", 0.3333, 0.6667, 0.417], ["N", 0.3333, 0.1667, 0.417], ["N", 0.5, 0.5, 0.417], ["N", 0.6667, 0.8333, 0.417], ["N", 0.5, 0.0, 0.417], ["N", 0.6667, 0.3333, 0.417], ["N", 0.8333, 0.6667, 0.417], ["N", 0.8333, 0.1667, 0.417], ["Ga", 0.0, 0.5, 0.3755], ["Ga", 0.1667, 0.8333, 0.3755], ["Ga", 0.0, 0.0, 0.3755], ["Ga", 0.1667, 0.3333, 0.3755], ["Ga", 0.3333, 0.6667, 0.3755], ["Ga", 0.3333, 0.1667, 0.3755], ["Ga", 0.5, 0.5, 0.3755], ["Ga", 0.6667, 0.8333, 0.3755], ["Ga", 0.5, 0.0, 0.3755], ["Ga", 0.6667, 0.3333, 0.3755], ["Ga", 0.8333, 0.6667, 0.3755], ["Ga", 0.8333, 0.1667, 0.3755], ["N", 0.1667, 0.6667, 0.3619], ["N", 0.3333, 1.0, 0.3619], ["N", 0.1667, 0.1667, 0.3619], ["N", 0.3333, 0.5, 0.3619], ["N", 0.5, 0.8333, 0.3619], ["N", 0.5, 0.3333, 0.3619], ["N", 0.6667, 0.6667, 0.3619], ["N", 0.8333, 1.0, 0.3619], ["N", 0.6667, 0.1667, 0.3619], ["N", 0.8333, 0.5, 0.3619], ["N", 0.0, 0.8333, 0.3619], ["N", 1.0, 0.3333, 0.3619], ["H", 0.3333, 1.0, 0.3402], ["H", 0.1667, 0.1667, 0.3402], ["H", 0.3333, 0.5, 0.3402], ["H", 0.5, 0.8333, 0.3402], ["H", 0.6667, 0.6667, 0.3402], ["H", 0.6667, 0.1667, 0.3402], ["H", 0.8333, 0.5, 0.3402], ["H", 0.0, 0.8333, 0.3402], ["H", 1.0, 0.3333, 0.3402], ["Ga", 0.9958, 0.4966, 0.0003], ["Ga", 0.1607, 0.8321, 0.9998], ["Ga", 0.9948, 0.9998, 0.9993], ["Ga", 0.1634, 0.3317, 0.0009], ["Ga", 0.3317, 0.6649, 0.0012], ["Ga", 0.3318, 0.1638, 0.998], ["Ga", 0.4968, 0.4984, 0.9992], ["Ga", 0.6619, 0.8318, 0.9991], ["Ga", 0.4909, 0.9929, 0.9982], ["Ga", 0.6634, 0.3315, 0.0071], ["Ga", 0.8306, 0.6685, 0.9975], ["Ga", 0.83, 0.1647, 0.0007], ["N", 0.163, 0.6655, 0.0133], ["N", 0.3285, 0.9975, 0.0133], ["N", 0.1659, 0.1646, 0.0127], ["N", 0.332, 0.4982, 0.014], ["N", 0.4973, 0.8323, 0.0138], ["N", 0.496, 0.3318, 0.0136], ["N", 0.6636, 0.6651, 0.0127], ["N", 0.8281, 0.9976, 0.0138], ["N", 0.6595, 0.1616, 0.0131], ["N", 0.8304, 0.5012, 0.0132], ["N", 0.9953, 0.8324, 0.0132], ["N", 0.996, 0.3315, 0.0145], ["Ga", 0.1667, 0.6672, 0.055], ["Ga", 0.3327, 0.9996, 0.0546], ["Ga", 0.1665, 0.1659, 0.0545], ["Ga", 0.3333, 0.5, 0.0552], ["Ga", 0.5002, 0.8334, 0.055], ["Ga", 0.4972, 0.3331, 0.0557], ["Ga", 0.6666, 0.6669, 0.0544], ["Ga", 0.8327, 0.999, 0.055], ["Ga", 0.6655, 0.1637, 0.0556], ["Ga", 0.8349, 0.5026, 0.0555], ["Ga", 0.9994, 0.8334, 0.0546], ["Ga", 0.9999, 0.3332, 0.0554], ["N", 0.0, 0.5, 0.0688], ["N", 0.1667, 0.8333, 0.0688], ["N", 0.0, 0.0, 0.0688], ["N", 0.1667, 0.3333, 0.0688], ["N", 0.3333, 0.6667, 0.0688], ["N", 0.3333, 0.1667, 0.0688], ["N", 0.5, 0.5, 0.0688], ["N", 0.6667, 0.8333, 0.0688], ["N", 0.5, 0.0, 0.0688], ["N", 0.6667, 0.3333, 0.0688], ["N", 0.8333, 0.6667, 0.0688], ["N", 0.8333, 0.1667, 0.0688], ["Ga", 0.0, 0.5, 0.1104], ["Ga", 0.1667, 0.8333, 0.1104], ["Ga", 0.0, 0.0, 0.1104], ["Ga", 0.1667, 0.3333, 0.1104], ["Ga", 0.3333, 0.6667, 0.1104], ["Ga", 0.3333, 0.1667, 0.1104], ["Ga", 0.5, 0.5, 0.1104], ["Ga", 0.6667, 0.8333, 0.1104], ["Ga", 0.5, 0.0, 0.1104], ["Ga", 0.6667, 0.3333, 0.1104], ["Ga", 0.8333, 0.6667, 0.1104], ["Ga", 0.8333, 0.1667, 0.1104], ["N", 0.1667, 0.6667, 0.124], ["N", 0.3333, 1.0, 0.124], ["N", 0.1667, 0.1667, 0.124], ["N", 0.3333, 0.5, 0.124], ["N", 0.5, 0.8333, 0.124], ["N", 0.5, 0.3333, 0.124], ["N", 0.6667, 0.6667, 0.124], ["N", 0.8333, 1.0, 0.124], ["N", 0.6667, 0.1667, 0.124], ["N", 0.8333, 0.5, 0.124], ["N", 0.0, 0.8333, 0.124], ["N", 1.0, 0.3333, 0.124], ["Ga", 0.1667, 0.6667, 0.1656], ["Ga", 0.3333, 1.0, 0.1656], ["Ga", 0.1667, 0.1667, 0.1656], ["Ga", 0.3333, 0.5, 0.1656], ["Ga", 0.5, 0.8333, 0.1656], ["Ga", 0.5, 0.3333, 0.1656], ["Ga", 0.6667, 0.6667, 0.1656], ["Ga", 0.8333, 1.0, 0.1656], ["Ga", 0.6667, 0.1667, 0.1656], ["Ga", 0.8333, 0.5, 0.1656], ["Ga", 0.0, 0.8333, 0.1656], ["Ga", 1.0, 0.3333, 0.1656], ["N", 0.0, 0.5, 0.1792], ["N", 0.1667, 0.8333, 0.1792], ["N", 0.0, 0.0, 0.1792], ["N", 0.1667, 0.3333, 0.1792], ["N", 0.3333, 0.6667, 0.1792], ["N", 0.3333, 0.1667, 0.1792], ["N", 0.5, 0.5, 0.1792], ["N", 0.6667, 0.8333, 0.1792], ["N", 0.5, 0.0, 0.1792], ["N", 0.6667, 0.3333, 0.1792], ["N", 0.8333, 0.6667, 0.1792], ["N", 0.8333, 0.1667, 0.1792], ["Ga", 0.0, 0.5, 0.2208], ["Ga", 0.1667, 0.8333, 0.2208], ["Ga", 0.0, 0.0, 0.2208], ["Ga", 0.1667, 0.3333, 0.2208], ["Ga", 0.3333, 0.6667, 0.2208], ["Ga", 0.3333, 0.1667, 0.2208], ["Ga", 0.5, 0.5, 0.2208], ["Ga", 0.6667, 0.8333, 0.2208], ["Ga", 0.5, 0.0, 0.2208], ["Ga", 0.6667, 0.3333, 0.2208], ["Ga", 0.8333, 0.6667, 0.2208], ["Ga", 0.8333, 0.1667, 0.2208], ["N", 0.1667, 0.6667, 0.2344], ["N", 0.3333, 1.0, 0.2344], ["N", 0.1667, 0.1667, 0.2344], ["N", 0.3333, 0.5, 0.2344], ["N", 0.5, 0.8333, 0.2344], ["N", 0.5, 0.3333, 0.2344], ["N", 0.6667, 0.6667, 0.2344], ["N", 0.8333, 1.0, 0.2344], ["N", 0.6667, 0.1667, 0.2344], ["N", 0.8333, 0.5, 0.2344], ["N", 0.0, 0.8333, 0.2344], ["N", 1.0, 0.3333, 0.2344], ["H", 0.3333, 1.0, 0.256], ["H", 0.1667, 0.1667, 0.256], ["H", 0.3333, 0.5, 0.256], ["H", 0.5, 0.8333, 0.256], ["H", 0.6667, 0.6667, 0.256], ["H", 0.6667, 0.1667, 0.256], ["H", 0.8333, 0.5, 0.256], ["H", 0.0, 0.8333, 0.256], ["H", 1.0, 0.3333, 0.256], ["Sc", 0.8855, 0.4319, 0.8445], ["Sc", 0.9981, 0.328, 0.9408], ["O", 0.2674, 0.8848, 0.8003], ["O", 0.705, 0.6413, 0.6954], ["O", 0.0024, 0.4983, 0.6368], ["O", 0.3243, 0.3466, 0.9101], ["Sc", 0.0174, 0.9748, 0.8283], ["O", 0.649, 0.8292, 0.9597], ["O", 0.1741, 0.1574, 0.857], ["O", 0.1552, 0.9605, 0.9106], ["O", 0.2587, 0.07, 0.6872], ["O", 0.3039, 0.7924, 0.9132], ["Sc", 0.4634, 0.4913, 0.8787], ["Sc", 0.1624, 0.6566, 0.9424], ["Sc", 0.4143, 0.6284, 0.8281], ["O", 0.1538, 0.4983, 0.9167], ["O", 0.4404, 0.1331, 0.9047], ["O", 0.4342, 0.0738, 0.847], ["Nd", 0.8648, 0.8702, 0.6637], ["Sc", 0.8574, 0.1507, 0.8251], ["O", 0.9937, 0.4935, 0.9613], ["Sc", 0.7497, 0.8289, 0.7832], ["O", 0.7368, 0.1822, 0.7404], ["Sc", 0.3301, 0.0769, 0.783], ["O", 0.57, 0.6609, 0.8529], ["O", 0.7837, 0.4643, 0.7588], ["Sc", 0.3202, 0.9891, 0.9349], ["Sc", 0.5664, 0.3054, 0.8344], ["Nd", 0.0558, 0.4183, 0.7762], ["O", 0.7263, 0.9287, 0.6929], ["Sc", 0.3191, 0.2109, 0.7159], ["O", 0.2513, 0.6187, 0.7593], ["Sc", 0.6817, 0.4889, 0.7267], ["O", 0.2075, 0.7142, 0.6925], ["O", 0.1453, 0.8239, 0.9599], ["O", 0.4998, 0.2587, 0.7945], ["O", 0.9578, 0.1718, 0.9137], ["O", 0.3316, 0.7487, 0.842], ["O", 0.0059, 0.5738, 0.8066], ["Sc", 0.1453, 0.7459, 0.8292], ["O", 0.8283, 0.6784, 0.9586], ["O", 0.9096, 0.0318, 0.8558], ["O", 0.6444, 0.6428, 0.7565], ["O", 0.6966, 0.291, 0.865], ["Nd", 0.345, 0.8227, 0.7276], ["O", 0.1967, 0.8426, 0.636], ["O", 0.8073, 0.28, 0.8043], ["O", 0.3148, 0.3495, 0.6879], ["O", 0.4907, 0.4865, 0.9599], ["O", 0.8842, 0.0168, 0.7993], ["Sc", 0.4668, 0.9326, 0.8141], ["Sc", 0.4879, 0.8268, 0.9339], ["O", 0.4637, 0.9631, 0.96], ["Sc", 0.4634, 0.3088, 0.9269], ["O", 0.323, 0.64, 0.6374], ["O", 0.6389, 0.9757, 0.9083], ["Sc", 0.2292, 0.6205, 0.8788], ["Sc", 0.5829, 0.1016, 0.8761], ["Sc", 0.0393, 0.085, 0.7659], ["O", 0.1753, 0.1079, 0.8019], ["O", 0.4938, 0.0167, 0.6915], ["Sc", 0.2593, 0.049, 0.8721], ["Sc", 0.8388, 0.5872, 0.7937], ["O", 0.5341, 0.7766, 0.7961], ["Sc", 0.659, 0.6504, 0.9346], ["O", 0.8285, 0.6686, 0.6371], ["Sc", 0.2557, 0.3005, 0.8219], ["O", 0.1933, 0.3314, 0.6354], ["Sc", 0.4323, 0.6233, 0.765], ["Sc", 0.8344, 0.3393, 0.6555], ["O", 0.5231, 0.2879, 0.7285], ["Sc", 0.8757, 0.1121, 0.7146], ["Sc", 0.3475, 0.4826, 0.6561], ["O", 0.434, 0.3566, 0.8484], ["O", 0.3256, 0.6578, 0.9617], ["Sc", 0.815, 0.0094, 0.9368], ["O", 0.5056, 0.0031, 0.6346], ["O", 0.3645, 0.1646, 0.9598], ["O", 0.8139, 0.8363, 0.9145], ["O", 0.8092, 0.1724, 0.6336], ["O", 0.6855, 0.3569, 0.6349], ["O", 0.7903, 0.1929, 0.6857], ["Sc", 0.6593, 0.0109, 0.6593], ["O", 0.6431, 0.0076, 0.8436], ["O", 0.3477, 0.481, 0.7976], ["Sc", 0.1712, 0.1638, 0.6602], ["O", 0.8327, 0.169, 0.9621], ["O", 0.6077, 0.4885, 0.9086], ["O", 0.0577, 0.5975, 0.8638], ["O", 0.0306, 0.234, 0.7463], ["O", 0.483, 0.6537, 0.9134], ["O", 0.9421, 0.2923, 0.8579], ["Sc", 0.6788, 0.5103, 0.6583], ["Sc", 0.321, 0.4851, 0.9371], ["O", 0.1141, 0.888, 0.8493], ["O", 0.7355, 0.4103, 0.6902], ["O", 0.3332, 0.1559, 0.6353], ["O", 0.1603, 0.3453, 0.9624], ["O", 0.8429, 0.9315, 0.7456], ["O", 0.5037, 0.0367, 0.7773], ["O", 0.515, 0.5048, 0.6365], ["O", 0.4888, 0.7378, 0.7283], ["O", 0.9714, 0.9919, 0.9607], ["O", 0.0278, 0.0156, 0.6336], ["Nd", 0.7021, 0.8683, 0.873], ["O", 0.2179, 0.0864, 0.7493], ["Sc", 0.9873, 0.8579, 0.9357], ["Sc", 0.0508, 0.2207, 0.8762], ["Sc", 0.1704, 0.6687, 0.6533], ["O", 0.0095, 0.0912, 0.6891], ["O", 0.2827, 0.4864, 0.8602], ["Sc", 0.3536, 0.0125, 0.6578], ["Sc", 0.6651, 0.2426, 0.7732], ["Sc", 0.6382, 0.2024, 0.708], ["O", 0.692, 0.8695, 0.6364], ["Sc", 0.6781, 0.7753, 0.7208], ["O", 0.0715, 0.2839, 0.8108], ["O", 0.8882, 0.786, 0.8023], ["O", 0.7446, 0.4864, 0.8274]]}, "definitions": "The barrier for holes is the channel's valence edge less the insulator's, and that for electrons is the insulator's conduction edge less the channel's. By our own rule, the glass's valence edge passes over one filled level for every 20 anions, which in oxides usually puts it 0.2 to 0.7 eV under the highest, and with nitrogen can put it further. Its conduction edge passes over up to as many empty levels that are spread over fewer than ten atoms.", "run_times": ["r²SCAN and HSE06 on the channel's crystal in our DFT code (4 atoms): 11 s on 16 vCPUs (Intel Xeon).", "melt, quench and vibrations of the glass with PET-MAD, 6 runs (105 atoms): 1,794 to 2,549 s each on 4 vCPUs (AMD EPYC).", "r²SCAN relaxation of the glass in our DFT code, 6 runs (105 atoms): 248 to 727 s each on 16 vCPUs (Intel Xeon).", "levels of the glass in our DFT code, once with HSE06 and twice with dielectric-dependent PBE0, 6 runs (105 atoms): 400 to 951 s each on 16 vCPUs (Intel Xeon).", "melt and quench of the insulator on the channel with PET-MAD, 10 runs (287 atoms): 854 to 2,397 s each on 16 vCPUs (AMD EPYC, Intel Xeon).", "r²SCAN relaxation of the stack in our DFT code, 10 runs (377 atoms): 434 to 1,549 s each on 16 vCPUs (Intel Xeon)."]}